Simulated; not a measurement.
{"material": "A free film of polar orthorhombic (Pca2₁) HfO2 with (110) faces, 8 layers of cations thick, at its crystal's own lattice, bare", "series": ["A free film of HfO2, about 1.5 nm thick, at its crystal's own lattice, bare. What changes is the phase and its face.", "A free film of HfO2 with faces that come from the fluorite cube's {110}, 8 layers of cations thick, at its crystal's own lattice, bare. What changes is the phase and its face.", "A free film of a compound in the phase polar orthorhombic (Pca2₁) with (110) faces, 8 layers of cations thick, at its crystal's own lattice, bare. What changes is the compound.", "A free film of polar orthorhombic (Pca2₁) HfO2 with (110) faces, at its crystal's own lattice, bare. What changes is the thickness.", "A free film of polar orthorhombic (Pca2₁) HfO2 with (110) faces, 8 layers of cations thick, bare. What changes is the strain.", "A free film of polar orthorhombic (Pca2₁) HfO2 with (110) faces, 8 layers of cations thick, at its crystal's own lattice, with both faces ended alike. What changes is the ending.", "A free film of polar orthorhombic (Pca2₁) HfO2 with (110) faces, 8 layers of cations thick, at its crystal's own lattice, bare. What changes is the cell, in which a larger one allows more reconstructions."], "method": "Plane-wave PAW DFT in VASP 6.6.1, with static nuclei and a 600 eV cutoff, on a neutral periodic film of Hf16O32 with 14 Å of vacuum and a dipole correction. It was cut from the crystal's r²SCAN+rVV10 structure (indexed on a cell of 5.225, 5.015 and 5.038 Å at 90.0°, 90.0° and 90.0°), with a face of 5.038 × 7.242 Å at 90.0°. Energies are on a 2×1 k-mesh that is shifted off Γ. Levels are on a 2×2 one with Γ, which can miss a band's edge, and so are HSE06's energies, as differences from r²SCAN+rVV10's. One-shot HSE06 is HSE06's energy and levels on r²SCAN+rVV10's orbitals, without self-consistency. There is no vibrational energy, substrate or electrode. The learned potential PET-MAD, with an electrostatic term of ours, relaxed 399 arrangements of a face on 2 cuts of the crystal, with the inside held, and then 21 whole films. It also relaxed 7 starts made from the forms that like films take at another thickness or strain, in a smaller cell or in a like compound. With steps from PET-MAD, r²SCAN+rVV10 relaxed 1 structure. No larger cell was searched, and no other phase unless this film or a like one fell into it. Every atom was free, with no symmetry. The other functionals' values are single points on that structure and on its crystal's. By our own marks, a film keeps its phase if at most a twentieth of its middle layers' bonds break, as few are new, and as vectors they lie within 0.35 Å of the crystal's on average. A bond that moves by over 1.2 Å counts as broken.", "known_errors": ["r²SCAN+rVV10's bare surface energies, as means over Wulff shapes, against 17 measured on oxides, nearly all by calorimetry on powders: 28% off on average (our mark is 25%), and 7 are too large in size; the changes between them are 79% off (mark 50%), and 37 of 49 go the right way. This missed our marks. The measurements disagree too: monoclinic ZrO2 has 3.45 J/m² by its heat of solution (Radha et al., 2009), and 1.93 by that of adsorbing water (Drazin and Castro, 2015).", "r²SCAN+rVV10's shifts of the outer atoms, against 18 from diffraction on TiO2, Al2O3, MgO and ZnO: 64% off on average (our mark is 40%), and 12 are too large in size; 16 of 18 have the right sign. This missed our marks.", "The crystals' ionisation energies in HSE06, one-shot or self-consistent, against 9 from photoemission on oxides and GaN: 7% off on average (our mark is 10%), and 3 are too large in size; the changes between them are 71% off (mark 50%), and 24 of 27 go the right way. This missed our marks.", "A search with twice the effort, from another seed, found a lower form, by over 0.02 J/m², in 0 of 40 bare films that keep their phase. The largest gain was 0.00 J/m², or 0% of their mean surface energy.", "The records give the forms so found, but a film with no such start may have missed as much.", "In PBEsol, Quantum ESPRESSO's energies for each area differ from VASP's by 1.1% on average, in 82 of our bare films.", "On average over the 348 of our bare HfO2 films that had both, one-shot HSE06 differs from self-consistent HSE06 by 0.3% in the energy for each area, +0.05 eV (+0.6%) in the ionisation energy and +0.13 eV (+2.5%) in the gap.", "Another code, our DFT code, with its own PAW files, puts the polar, antipolar and tetragonal crystals' r²SCAN+rVV10 energies over the monoclinic's within 2.1 meV per cation of VASP's, and within 3.5%."], "thickness_at_the_crystal's_density_nm": 1.45, "r²SCAN+rVV10_phase": "Of the 78 bonds that its middle has as cut, it has broken 0, and it has made 0 new. As vectors they lie 0.08 Å from the crystal's. The coordination there is 6.8. So it keeps its phase.", "energies": {"about": "The film's energy over that of its crystal, for the area of its two faces, so it's their mean.", "surface_energy_J_per_m2": {"r²SCAN+rVV10": 2.073, "r²SCAN": 1.823, "PBEsol": 1.682, "LDA": 1.873, "one-shot HSE06": 1.672, "HSE06": 1.665, "spread_as_percent_of_the_main_value": 20}, "the_compound's_usual_phase": "monoclinic (P2₁/c)", "the_film's_energy_over_that_phase's_crystal_meV_per_cation": {"r²SCAN+rVV10": 635.0, "r²SCAN": 580.5, "PBEsol": 538.8, "LDA": 581.8, "one-shot HSE06": 547.8, "HSE06": 546.4}, "its_own_crystal's_part_of_that_meV_per_cation": {"r²SCAN+rVV10": 44.8, "r²SCAN": 61.7, "PBEsol": 60.0, "LDA": 48.6, "one-shot HSE06": 71.9, "HSE06": 72.4}}, "r²SCAN+rVV10_stress": {"about": "The film's stress beyond its crystal's, as the mean of its two faces. It's positive where a face would shrink, and x is along the cell's first axis.", "surface_stress_N_per_m": {"xx": -2.72, "yy": 0.77, "xy": -0.01}}, "r²SCAN+rVV10_polarisation": {"cations'_mean_shift_against_the_anions_along_x_y_and_the_normal_A": {"in_the_crystal": [-0.287, 0.0, 0.0], "in_the_film's_middle": [-0.282, 0.0, 0.0]}, "about_that_shift": "The film's is the crystal's, plus the mean change in each middle cation's offset from the centre of the 8 anions that are its nearest in the unstrained crystal.", "that_shift_in_the_middle_along_the_crystal's_as_percent_of_it": 98}, "levels_eV": {"the_top's_vacuum_over_the_bottom's": {"r²SCAN+rVV10": 0.0, "r²SCAN": 0.0, "PBEsol": 0.01, "LDA": 0.01, "HSE06": 0.0}, "about_the_edges": "Against the vacuum beside each face. The film's own edges are its last filled and first empty levels, wherever in the film they lie. The crystal's edges are those of the bulk, placed by the mean potential at the middle layers' cations, so they leave out surface states and confinement.", "the_film's_own_edges": {"r²SCAN+rVV10": {"top": {"ionisation_energy": 5.85, "electron_affinity": 1.61}, "bottom": {"ionisation_energy": 5.85, "electron_affinity": 1.61}, "gap": 4.24}, "one-shot HSE06": {"top": {"ionisation_energy": 6.61, "electron_affinity": 1.38}, "bottom": {"ionisation_energy": 6.61, "electron_affinity": 1.39}, "gap": 5.22}, "HSE06": {"top": {"ionisation_energy": 6.53, "electron_affinity": 1.43}, "bottom": {"ionisation_energy": 6.54, "electron_affinity": 1.44}, "gap": 5.1}}, "the_crystal's_edges": {"r²SCAN+rVV10": {"top": {"ionisation_energy": 6.24, "electron_affinity": 1.23}, "bottom": {"ionisation_energy": 6.24, "electron_affinity": 1.23}, "gap": 5.01}, "one-shot HSE06": {"top": {"ionisation_energy": 6.99, "electron_affinity": 0.72}, "bottom": {"ionisation_energy": 6.99, "electron_affinity": 0.72}, "gap": 6.27}, "HSE06": {"top": {"ionisation_energy": 6.92, "electron_affinity": 0.74}, "bottom": {"ionisation_energy": 6.92, "electron_affinity": 0.74}, "gap": 6.18}}}, "r²SCAN+rVV10_structure": {"about": "Coordinations are Hoppe's effective ones, with their weighted bond lengths. An anion's charge is Bader's, with its hydrogens'. A face's anions are those down to 1.2 Å under its outer layer of cations.", "space_group_within_0.05_A": "P2_1", "its_cut_leaves_two_like_faces": true, "the_crystal": {"coordination": 6.8, "bond_A": 2.131, "bader_charge_e": 2.66, "anions": ["4 O on 3 cations at 2.10 Å, -1.32 e", "4 O on 4 cations at 2.17 Å, -1.34 e"]}, "layers_of_cations_from_the_top": {"coordination": [5.3, 6.7, 6.9, 6.8, 6.8, 6.9, 6.7, 5.3], "bond_A": [2.06, 2.126, 2.126, 2.131, 2.131, 2.126, 2.126, 2.06], "bader_charge_e": [2.58, 2.65, 2.66, 2.66, 2.66, 2.66, 2.65, 2.57]}, "spacings_between_them_A": [1.296, 2.207, 1.482, 2.115, 1.482, 2.208, 1.296], "their_changes_from_the_crystal's_percent": [-17.5, 7.8, -5.7, 3.3, -5.7, 7.8, -17.5], "each_face's_anions_and_any_foreign_ones_inside": {"top": ["1 O on 2 cations at 2.00 Å, -1.26 e", "4 O on 3 cations at 2.10 Å, -1.31 e"], "bottom": ["1 O on 2 cations at 2.00 Å, -1.26 e", "4 O on 3 cations at 2.10 Å, -1.31 e"]}, "cell_A": [[5.038, 0.0, 0.0], [0.0, 7.242, 0.0], [0.0, 0.0, 27.0]], "fractional_positions": {"O": "0.5098 0.5268 0.7407; 0.0759 0.1327 0.7398; 0.9923 0.5146 0.7342; 0.5840 0.0087 0.7204; 0.1051 0.8016 0.6920; 0.4979 0.2988 0.6629; 0.6044 0.6894 0.6592; 0.9938 0.2928 0.6590; 0.4996 0.0032 0.6086; 0.1123 0.6134 0.6070; 0.9988 0.9914 0.6045; 0.6137 0.4914 0.5749; 0.1138 0.2832 0.5592; 0.4998 0.7845 0.5289; 0.6130 0.1595 0.5268; 0.0005 0.7707 0.5258; 0.5006 0.4824 0.4742; 0.1131 0.0934 0.4731; 0.9999 0.4685 0.4710; 0.6141 0.9698 0.4407; 0.1136 0.7615 0.4250; 0.4990 0.2615 0.3954; 0.6123 0.6396 0.3929; 0.9997 0.2498 0.3913; 0.4940 0.9603 0.3409; 0.1043 0.5635 0.3408; 0.9980 0.9542 0.3371; 0.6052 0.4515 0.3079; 0.0834 0.2442 0.2794; 0.4922 0.7384 0.2657; 0.5755 0.1207 0.2601; 0.0096 0.7262 0.2593", "Hf": "0.7472 0.7459 0.7244; 0.7625 0.2854 0.7232; 0.2506 0.5317 0.6764; 0.2448 0.0559 0.6751; 0.7459 0.2385 0.5969; 0.7533 0.7627 0.5911; 0.2505 0.0157 0.5415; 0.2494 0.5329 0.5368; 0.7495 0.7201 0.4632; 0.7504 0.2373 0.4584; 0.2535 0.4903 0.4089; 0.2459 0.0144 0.4030; 0.7450 0.1971 0.3248; 0.7505 0.7213 0.3235; 0.2627 0.9677 0.2768; 0.2471 0.5070 0.2755"}}, "run_times": ["a crystal's r²SCAN+rVV10 relaxation in VASP, with steps from PET-MAD (12 atoms): 430 s on 8 vCPUs (AMD EPYC).", "a search of the faces with the learned potential PET-MAD, 3 runs (48 atoms): 126 to 233 s each on 16 vCPUs (AMD EPYC, Intel Xeon).", "a film's r²SCAN+rVV10 relaxation in VASP, with steps from PET-MAD (48 atoms): 416 s on 16 vCPUs (AMD EPYC).", "relaxations with the learned potential PET-MAD, 4 runs (48 atoms): 26 to 71 s each on 8 vCPUs (AMD EPYC, Intel Xeon).", "a film's single points in VASP, in r²SCAN+rVV10, r²SCAN, PBEsol and the LDA, with Bader's charges by critic2 (48 atoms): 598 s on 16 vCPUs (AMD EPYC).", "a film's one-shot HSE06 single point in VASP, after one in r²SCAN+rVV10 (48 atoms): 619 s on 16 vCPUs (AMD EPYC).", "a film's HSE06 single point in VASP, after one in r²SCAN+rVV10 (48 atoms): 3,309 s on 32 vCPUs (Intel Xeon).", "a crystal's single points in VASP, in r²SCAN+rVV10, r²SCAN, PBEsol and the LDA, with Bader's charges by critic2, 2 runs (12 atoms): 138 to 257 s each on 8 vCPUs (AMD EPYC, Intel Xeon).", "a crystal's one-shot HSE06 single point in VASP, after one in r²SCAN+rVV10, 3 runs (12 atoms): 124 to 135 s each on 8 vCPUs (AMD EPYC, Intel Xeon).", "a crystal's HSE06 single point in VASP, after one in r²SCAN+rVV10, 3 runs (12 atoms): 583 to 1,012 s each on 32 vCPUs (AMD EPYC).", "a crystal's r²SCAN+rVV10 relaxation in VASP, with steps from PET-MAD (12 atoms): 473 s on 16 vCPUs (AMD EPYC).", "a crystal's single points in VASP, in r²SCAN+rVV10, r²SCAN, PBEsol and the LDA, with Bader's charges by critic2 (12 atoms): 176 s on 16 vCPUs (AMD EPYC)."]}